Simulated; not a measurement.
{"fragment": "C2", "formula": "C2", "covered_by": "O*, 20 in the cell, or 14.8 a nm²", "face": "Ru(10-15)", "about": "Part of a network of reactions for the thermal atomic layer deposition of Ru on itself. The slab was cut from the crystal at rev-vdW-DF2's lattice (a = 2.711, c = 4.276 Å), and is 7.2 Å thick, with its lowest 50% of atoms held. It has narrow (0001) terraces, between steps of both close-packed sorts. In rev-vdW-DF2's tests of this slab with Cl, CO and an adatom, a finer k-mesh than the energies' moved an energy of adsorption by up to 0.01 eV (0.6%), a wider cell (where the site was the same) by 0.01 eV (0.6%), and more held layers by 0.13 eV (7.0%), where the percentages are of those energies' mean size.", "method": "Plane-wave PAW DFT in our DFT code. rev-vdW-DF2 made the structures and vibrations, from starts that learned potentials proposed, and r²SCAN+rVV10, optB88-vdW and RPBE are single points on those structures. optB88-vdW is close kin to rev-vdW-DF2, so their agreement shows little. RPBE has no dispersion, so it binds large fragments too weakly, to the slab and to each other. A star marks what is adsorbed. Energies are electronic, with no zero-point energy unless they say so. PET-MAD ran with D3 dispersion. The slab is Ru80, with its lowest 40 atoms held, in a cell of 1.35 nm² by 22.5 Å, with a dipole correction. Its k-mesh is 2×2 shifted for structures and 3×3 for energies, which are extrapolated from a Gaussian smearing of 0.2 eV. Each energy had a search for lower electronic states. rev-vdW-DF2's also tested for a magnet, and the other methods have spin only where it found one. In a bond or a structure the slab's atoms are marked (s) and the layer's (l), and z is from the slab's highest atom under the layer alone. Atoms count as bonded within 1.22 times the sum of their covalent radii plus 0.1 Å, and hollows of different stacking aren't told apart. Wavenumbers are with the slab held still, so by the reduced mass the stretch of a bond to one of its atoms is too low, by up to about half where that atom is much the lighter. The layer is held still too, so the stretch of a heavy atom's bond to one of its light atoms can be several times too low. The layer's copies are spectators, and whatever the equation names is added to them. Every structure has that same count, which stay whole on the slab but are arranged anew, and its energy is taken against the layer alone, as its own search arranged it, which needn't be the lowest way. What is added can squeeze the spectators into the rest of a small cell, which can cost more than on a wide face at this coverage. Only a metal atom that is added, bare or in a complex, may bond to spectators, and not if one of its ligands is their like. Any other bond to one counts as another species, and so as another step. Whether such a layer would form, or last at a process's temperature, isn't tested here.", "the_layer_alone_in_rev-vdW-DF2": {"copies_by_their_bonds": {"O to 3 Ru": 14, "O to 2 Ru": 6}}, "known_errors": ["Against 9 binding energies of H, O and small molecules on Ru, Rh and Ir, derived from measurements, the mean absolute error was 0.33 eV (29% of the mean size) in rev-vdW-DF2, 0.49 (43%) in r²SCAN+rVV10, 0.33 (29%) in optB88-vdW and 0.29 (25%) in RPBE. In rev-vdW-DF2, all of them were too strong. RPBE's error is mostly that of NH₃ and two alkanes, which it binds too weakly or not at all. In rev-vdW-DF2, 7 differences between them of over 0.2 eV (0.61 on average) were 25% off, and 100% had the right sign. So rev-vdW-DF2 missed our pass mark (0.2 eV and 25%, with differences under 50% off and 85% right in sign). Trends between faces are barely tested. No measured case had a halogen, a precursor or a large ligand, or was on Mo or a compound.", "No measured case had B, Si, P, a bare cluster or a C–C scission, and the error in an energy of formation grows with each atom.", "That check is of clean faces. Among spectators only two values were checked, water's binding among O on Ru and CO's barrier to burning among O on Rh (with 0.44 of a layer, against the measured 0.5), and the mean absolute error was 0.18 eV (20% of the mean size) in rev-vdW-DF2, 0.33 (37%) in r²SCAN+rVV10, 0.18 (21%) in optB88-vdW and 0.27 (30%) in RPBE. These are too few for a pass.", "A lower arrangement may exist. A fragment that is no step's reactant has seldom had such a start.", "Of 161 random states and tops on covered faces, a search twice as long from another seed found one lower by over 0.1 eV for 29 (18%), by 1.12 eV at most, and only a higher one for 25. It found one for 1 of the 2 that had none.", "In 14 random cases with no spin in the narrower cells, VASP's r²SCAN+rVV10 gave the saddles' heights over their two ends within 0.008 eV of this program's on average (1.0% of their mean size), and 0.04 eV at worst."], "search": "The learned potential PET-MAD relaxed 64 starts, and then 48 changes to the lowest. Some were set aside, as it bonded to a spectator (10 starts); a spectator rose out of contact with the slab (9 starts); two spectators came within bonding distance (3 starts). Another learned potential relaxed the lowest again. DFT relaxed 4 of the proposed structures.", "reaction": "2 CH4(g) → C2* + 4 H2(g)", "its_energy_eV": {"covered": {"rev-vdW-DF2": 4.75, "r²SCAN+rVV10": 5.01, "optB88-vdW": 4.71, "RPBE": 5.71, "range": "1.00 eV, 20% of their mean size (0.30 eV without RPBE)", "signs": "agree"}, "clean": {"rev-vdW-DF2": 1.92, "r²SCAN+rVV10": 2.09, "optB88-vdW": 2.05, "RPBE": 2.64}}, "rise_from_the_clean_face_eV": {"rev-vdW-DF2": 2.84, "r²SCAN+rVV10": 2.92, "optB88-vdW": 2.66, "RPBE": 3.07, "range": "0.41 eV, 14% of their mean size (0.26 eV without RPBE)", "signs": "agree"}, "in_rev-vdW-DF2": {"bonded": "C to 2 Ru; C to 3 Ru", "bonded_on_the_clean_face": "C to 3 Ru; C to 4 Ru", "bonds_to_the_slab_Å": {"C1–Ru(s)": [1.95, 1.99], "C2–Ru(s)": [1.94, 2.05, 2.07]}, "own_bonds_Å": {"C1–C2": 1.35}, "bader_charge_e": -0.7, "bader_charges_e": {"C1": -0.29, "C2": -0.41}, "work_function_eV": {"the_layer_alone": 6.89, "with_it": 6.9}, "wavenumbers_cm-1": "331 460 492 521 627 1413", "to_the_nearest_spectators_Å": ["C2–O(l) 2.70", "C2–O(l) 2.73", "C2–O(l) 2.77"], "structure_Å": "C1 0.00 0.00 0.24; C2 -1.22 -0.09 -0.33; Ru(s) 1.22 1.48 -0.15; Ru(s) 1.56 -1.15 -0.20; Ru(s) -0.98 1.33 -1.81; Ru(s) -0.68 -1.41 -1.81; Ru(s) -3.07 -0.26 -0.89; O(l) -3.51 1.06 0.52; O(l) -0.92 -2.81 -0.42; O(l) -3.34 -1.70 0.45"}, "run_times": ["a search for a fragment's layers with the learned potential PET-MAD (112 atoms): 3,385 s on 16 vCPUs (AMD EPYC).", "anneals by molecular dynamics, and relaxations with a learned potential, and not DFT (100 atoms): 160 s on one shared H100.", "relaxations with a learned potential, and not DFT, 2 runs (100 to 102 atoms): 2 to 3 s each on one shared H100.", "rev-vdW-DF2 relaxation of a slab in our DFT code, 9 runs (100 to 102 atoms): 105 to 358 s each on 16 vCPUs (AMD EPYC, Intel Xeon).", "rev-vdW-DF2 single point on a slab in our DFT code, with a search for lower electronic states, 3 runs (100 to 102 atoms): 35 to 1,289 s each on 16 vCPUs (AMD EPYC, Intel Xeon).", "a search for a fragment's poses with the learned potential PET-MAD (82 atoms): 102 s on 16 vCPUs (AMD EPYC).", "a search for a fragment's poses among spectators with the learned potential PET-MAD (102 atoms): 512 s on 16 vCPUs (AMD EPYC).", "r²SCAN+rVV10 single point on a slab in our DFT code, with a search for lower electronic states, 2 runs (100 to 102 atoms): 283 to 363 s each on 16 vCPUs (AMD EPYC).", "optB88-vdW single point on a slab in our DFT code, with a search for lower electronic states, 2 runs (100 to 102 atoms): 108 to 151 s each on 16 vCPUs (AMD EPYC, Intel Xeon).", "RPBE single point on a slab in our DFT code, with a search for lower electronic states, 2 runs (100 to 102 atoms): 96 to 159 s each on 16 vCPUs (AMD EPYC).", "rev-vdW-DF2 force constants of an adsorbate by finite differences in our DFT code (102 atoms): 727 s on 16 vCPUs (Intel Xeon)."]}